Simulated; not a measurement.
{"formula": "Ba3MgZn7", "space_group": "Cmcm", "property": "orbital make-up of the electronic states", "method": {"name": "r²SCAN, with Löwdin's projections of the states", "program": "our DFT code", "known_error": "In our tests on 61 crystals, our DFT code and VASP agreed within 0.05 eV on a centre and 1 point on a share nine times in ten, but another choice of orbitals often changes a share by 10 to 60% of itself, and typically moves a centre by 0.1 eV, or by 0.3 for an early metal's d and 0.7 for a metal's p."}, "notes": ["Our DFT code projects the states on free atoms' orbitals, made orthogonal by Löwdin's method, and our own script averages over energy, so counts and shares are approximate.", "A shell's centre is the mean energy of the middle 80% of its filled states, over all its element's atoms, and its marks are the means around their 10% and 90% points. Its count includes its share of the bonds, so a formally empty shell has one too.", "In our tests against measurement (in arXiv:1505.05245 and arXiv:2007.11150), r²SCAN put the d states of Zn and Cd 1.6 to 3.2 eV too high.", "Energies are from the Fermi level, and states are counted down to −17 eV. A shell may have gaps between its marks, so its centre is a mean and needn't be a level. Weight in a distant band can pull a mark far out, and the centre too.", "Densities of states are of both spins, and are converged to about 5%, except beside narrow peaks and in dips. Those at the Fermi level are averaged over about 0.1 eV, so beside a steep edge they take in its tail.", "The empty d shell of Ba is projected on for the shares, and not for the counts.", "The d shell of Ba is wide enough to take in part of the neighbours' states, so its weight at the Fermi level can be too high.", "These states are calculated without spin–orbit coupling, which would split Ba 5p."], "caution": "Some of these results are doubtful; see the notes after them.", "values": {"filled_shells": {"Ba 5p": {"electrons_per_atom": 6.0, "centre_eV": -14.04, "lower_mark_eV": -14.2, "upper_mark_eV": -13.9}, "Zn 3d": {"electrons_per_atom": 10.0, "centre_eV": -7.41, "lower_mark_eV": -7.8, "upper_mark_eV": -7.0}}, "states_at_the_fermi_level_per_eV_per_atom": 0.8, "mean_states_per_eV_per_atom_in_ranges_from_the_fermi_level": {"−1.5 to 0 eV": 0.47, "−0.3 to 0 eV": 0.68, "0 to 0.3 eV": 0.79, "0 to 1.5 eV": 0.65}, "shares_at_the_fermi_level_percent": {"Ba 5d": 48, "Zn 3d": 1, "the rest": 51}, "states_at_the_fermi_level_per_eV_per_atom_of_its_element": {"Ba 5d": 1.41, "Zn 3d": 0.008}}, "structure": {"cell": {"a": 4.37, "b": 21.294, "c": 12.96}, "sites": [["Ba", "4c", 0, 0.2409, 0.25], ["Ba", "8f", 0, 0.1062, 0.5558], ["Mg", "4c", 0, 0.0505, 0.25], ["Zn", "4c", 0, 0.4521, 0.25], ["Zn", "8f", 0, 0.2722, 0.5346], ["Zn", "8f", 0, 0.3706, 0.6536], ["Zn", "8f", 0, 0.481, 0.594]], "relaxed_in": "r²SCAN", "starting_structure": "a calculated one from the Alexandria database"}, "ground_state": {"method": "r²SCAN", "program": "our DFT code", "energy_above_hull_meV_per_atom": 34, "magnetic_order": "none"}, "notes_on_the_results": {"notes": ["Within 1.5 eV of the Fermi level the density of states, per eV and atom and averaged over about 0.1 eV, is highest (0.83) at +0.05 eV. It stays above half of that from −1.03 to +1.48 eV. Within 1.5 eV of the Fermi level it is lowest (0.28) at −1.35 eV.", "The rest of the states lies in shells that aren't named, such as most elements' outer s, or in no orbital, as between the atoms. At the Fermi level it is so large that the named shells are a poor description. Most metals' empty p shells aren't projected on, so their neighbours' counts and shares take in part of that weight."]}, "run_times": {"this_property": ["Our DFT code, r²SCAN single point with density of states, 2 runs (22 atoms, 192 k-points, 1,125-point k-mesh for the density of states): 85 to 99 s each on 16 vCPUs (AMD EPYC).", "Of these, the runs added for the analysis of the shells (methods run: r²SCAN) used 26 vCPU-minutes.", "Of these, the runs added for the analysis of the Fermi level (methods run: r²SCAN) used 23 vCPU-minutes.", "A calculation may also rest on runs that weren't added for it."]}}